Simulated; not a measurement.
{"formula": "Cu2Zn3", "space_group": "Fdd2", "property": "plasma frequency and Fermi velocity", "method": {"name": "r²SCAN", "program": "The DFT code and BoltzTraP2 26.3.1", "known_error": "In our tests on 28 metals, its plasma frequencies missed the measured ones by 13% in the median and were mostly too high, most of all in the magnets Fe and FeSn, at 1.7 and 2.6 times the measured."}, "notes": ["BoltzTraP2 interpolated the bands from 1984 irreducible k-points. The sums over the Fermi surface are at 300 K, without spin–orbit coupling. The plasma frequency is Drude's, unscreened. All electrons are taken to have one mean free path λ, which isn't calculated. Correlations that make electrons heavier are left out."], "structure": {"cell": {"a": 8.758, "b": 12.385, "c": 4.715}, "sites": [["Cu", "16b", 0.0267, 0.2009, 0], ["Zn", "8a", 0, 0, 0.0525], ["Zn", "16b", 0.0451, 0.1015, 0.5351]], "relaxed_in": "r²SCAN", "starting_structure": "a calculated one from the Alexandria database"}, "values": {"plasma_frequency_eV": 6.64, "rms_fermi_velocity_1e5_m_per_s": 10.1, "resistivity_times_mean_free_path_1e-16_ohm_m2": 12.4, "lowest_plasma_frequency_eV": 6.04, "highest_plasma_frequency_eV": 7.29, "resistivity_times_mean_free_path_along_best_axis_1e-16_ohm_m2": 10.6, "resistivity_times_mean_free_path_along_worst_axis_1e-16_ohm_m2": 13.6}, "ground_state": {"method": "r²SCAN", "program": "dft", "energy_above_hull_meV_per_atom": 59, "magnetic_order": "none"}, "notes_on_the_results": {"notes": ["The plasma frequency is 7.29 eV along c, 6.54 along b and 6.04 along a, with a root mean square of 6.64. On their own k-mesh, these sums have 0.21 states per eV and atom at the Fermi level.", "The resistivity times λ is 10.6 × 10⁻¹⁶ Ω m² along c, 13.3 along a and 13.6 along b, with a harmonic mean of 12.4."]}, "run_times": {"this_property": ["r²SCAN single point with band energies, 8 runs (10 atoms, 480 k-points): from 13 s (bands at 280 k-points) to 48 s (bands at 992 k-points) on 16 vCPUs (AMD EPYC), summing to 4.0 min.", "BoltzTraP2, band interpolation and Boltzmann transport, 4 runs (10 atoms, 4 bands): from 10 s (121 irreducible k-points) to 36 s (1,984 irreducible k-points) on 4 vCPUs (Intel Xeon), summing to 68 s.", "Together these used 69 vCPU-minutes."]}}